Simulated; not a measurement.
{"formula": "BaYAuTe3", "space_group": "Cmcm", "property": "band gap under pressure", "method": {"name": "r²SCAN+rVV10, from cells of slightly less and more volume with the shape and atoms relaxed, at 0 K", "program": "dft", "known_error": "In our tests of r²SCAN on nine mostly stiff crystals without moments, the gap's dE/d ln V was on average 1.0 eV from the measured one and its dE/dP 7 meV per GPa, though a soft crystal's error per GPa can be many times that."}, "notes": ["The slopes leave out spin–orbit coupling, which can change them.", "The remaining notes are on the crystal's structure and ground state.", "Without spin–orbit coupling, a narrow gap in r²SCAN+rVV10 of a compound of Sb, Te, Hg or Tl can be too wide as well as too narrow.", "With spin–orbit coupling a gap in r²SCAN+rVV10 is usually too narrow, so it needn't be nearer the real one than the gap without."], "values": {"gap_slope_with_pressure_meV_per_GPa": -38.9, "gap_slope_with_log_volume_eV": 1.65, "least_direct_gap_slope_with_log_volume_eV": 1.18, "hydrostatic_bulk_modulus_GPa": 42.5}, "structure": {"cell": {"a": 4.456, "b": 14.927, "c": 11.406}, "sites": [["Ba", "4c", 0, 0.2424, 0.25], ["Y", "4a", 0, 0, 0], ["Au", "4c", 0, 0.5359, 0.25], ["Te", "4c", 0, 0.9213, 0.25], ["Te", "8f", 0, 0.3597, 0.5506]], "relaxed_in": "r²SCAN+rVV10", "starting_structure": "a calculated one from the Alexandria database"}, "ground_state": {"method": "r²SCAN+rVV10", "program": "dft", "energy_above_hull_meV_per_atom": 0, "band_gap_eV": 0.86, "band_gap_with_spin_orbit_eV": 0.69, "magnetic_order": "none"}, "notes_on_the_results": {"notes": ["With 2% less and more volume (steps of 0.02 in ln V), and the shape and atoms relaxed, the pressure changes by +0.89 and −0.81 GPa, which is a bulk modulus of 42.5 GPa. Each 1% of volume changes a by 0.27%, b by 0.40% and c by 0.33%.", "The r²SCAN+rVV10 gap changes by −35 meV when squeezed and by +32 meV when stretched, so dE/d ln V is 1.65 eV and dE/dP is −38.9 meV per GPa.", "The least direct gap changes by −26 meV when squeezed and by +21 meV when stretched, so its dE/d ln V is 1.18 eV and its dE/dP is −27.8 meV per GPa."]}, "run_times": {"this_property": ["r²SCAN+rVV10 relaxation in a fixed cell, 6 runs (12 atoms, 120 k-points): from 9 s (1 step) to 23 s (4 steps) on 16 vCPUs (AMD EPYC), summing to 1.7 min.", "r²SCAN+rVV10 single point with band energies, 3 runs (12 atoms, bands at 55 k-points): from 12 s to 14 s (both of those: 81 k-points) on 16 vCPUs (AMD EPYC), summing to 40 s.", "Together these used 37 vCPU-minutes."]}}